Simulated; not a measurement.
{"formula": "TiVO4", "space_group": "C2/m", "property": "magnetic ground state among collinear orders", "method": {"name": "r²SCAN+U (U = 1.4 eV on Ti and 1 eV on V)", "program": "dft", "known_error": "On oxides and halides with a U in our tests, it told rightly whether a magnet has a net moment or is an antiferromagnet in 158 of 184, missed measured ordered moments by 0.3 μB on average, and gave an order to 10 of 11 that really have none."}, "notes": ["The moments are spins alone, and a site's is that within a sphere whose radius is about 0.4 of its atom's shortest bond.", "A label such as O2 counts that element's sites, in the structure's order.", "A U can give moments to a compound with one d electron that really has none, as it does the metal SrVO₃, and VO₂, whose ions really pair."], "caution": "Some of these results are doubtful; see the notes after them.", "structure": {"cell": {"a": 12.203, "b": 3.741, "c": 6.449, "beta": 106.91}, "sites": [["Ti", "4i", 0.1006, 0, 0.197], ["V", "4i", 0.1982, 0, 0.7809], ["O", "4i", 0.0576, 0, 0.8724], ["O", "4i", 0.1338, 0, 0.5147], ["O", "4i", 0.2614, 0, 0.1455], ["O", "4i", 0.3594, 0, 0.7855]], "relaxed_in": "r²SCAN+U (U = 1.4 eV on Ti and 1 eV on V)", "starting_structure": "a calculated one from the Alexandria database"}, "values": {"magnetic_order": "ferromagnetic", "kind_of_order_is_decided_in_this_method": false, "net_moment_μB_per_formula_unit": 1.0, "magnetisation_T": 0.17, "site_moments_μB": {"V": 0.72, "O2": -0.08}, "list_of_orders": [{"order": "spins opposed in all of the V–V pairs at 3.32 Å, none at 3.74 Å, none at 4.57 Å and none at 5.13 Å", "energy_meV_per_magnetic_atom": 0.0}, {"order": "parallel spins", "energy_meV_per_magnetic_atom": 0}, {"order": "spins opposed in all of the V–V pairs at 3.32 Å, none at 3.74 Å, all at 4.57 Å and all at 5.13 Å", "energy_meV_per_magnetic_atom": 0.2}, {"order": "spins opposed in none of the V–V pairs at 3.32 Å, none at 3.74 Å, none at 4.57 Å and all at 5.13 Å", "energy_meV_per_magnetic_atom": 0.4}, {"order": "spins opposed in half of the V–V pairs at 3.32 Å, all at 3.74 Å, half at 4.57 Å and none at 5.13 Å", "energy_meV_per_magnetic_atom": 1.2}]}, "ground_state": {"method": "r²SCAN+U", "program": "dft", "energy_above_hull_meV_per_atom": 2}, "notes_on_the_results": {"notes": ["By their coarse meshes of k-points, the list's energies can be several meV off.", "The magnetic order is undecided, since the lowest states are too close to rank with confidence. The values are for one of them. The pairs that O bridges at over 140° are V–O–V at 3.74 Å (146°).", "This is the lowest state found from 14 collinear starts. The list's distances and energies, per V, are from rougher runs with fewer k-points, on the structure relaxed from parallel spins. In the rougher runs, an opposed order at +1.5 meV per V has a gap in r²SCAN+U that is 0.33 eV wider than parallel spins'. The list leaves out further states, from +0.7 up.", "The electrons with a U may settle in several states, and this is the lowest that a search found in this cell."]}}